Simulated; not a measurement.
{"formula": "Sc8RhPt2", "space_group": "C2/m", "property": "electric field gradients and quadrupole couplings", "method": {"name": "r²SCAN", "program": "dft", "known_error": "These runs use's own PAW data, which differ from the ground state's."}, "notes": ["The gradients are for atoms at rest. Vzz is the tensor's principal value of largest size. A coupling is the size of eQVzz/h, for the isotope's tabulated quadrupole moment Q (Stone, IAEA, INDC(NDS)-0833, 2021). A site's number counts its element's sites in the structure's order.", "Spin–orbit coupling is left out, which can move the gradients at and beside Pt. In our tests it moved some heavy elements' by next to nothing, and Bi's in Bi₂Se₃ by over half.", "We haven't compared a gradient at Pt with measurement, so the known error doesn't cover it."], "caution": "Some of these results are doubtful; see the notes after them.", "values": {"sites": {"Sc1": {"Vzz_1e21_V_per_m2": 4.08, "asymmetry": 0.59, "isotope": "45Sc", "quadrupole_coupling_size_MHz": 21.7, "highest_NQR_line_MHz": 4.48}, "Sc2": {"Vzz_1e21_V_per_m2": -1.76, "asymmetry": 0.63, "isotope": "45Sc", "quadrupole_coupling_size_MHz": 9.35, "highest_NQR_line_MHz": 1.92}, "Sc3": {"Vzz_1e21_V_per_m2": -1.94, "asymmetry": 0.14, "isotope": "45Sc", "quadrupole_coupling_size_MHz": 10.3, "highest_NQR_line_MHz": 2.21}, "Sc4": {"Vzz_1e21_V_per_m2": -3.05, "asymmetry": 0.93, "isotope": "45Sc", "quadrupole_coupling_size_MHz": 16.2, "highest_NQR_line_MHz": 3.15}, "Pt": {"Vzz_1e21_V_per_m2": -19.3, "asymmetry": 0.3, "Vzz_axis": "along b"}, "Rh": {"Vzz_1e21_V_per_m2": 5.24, "asymmetry": 0.79}}}, "structure": {"cell": {"a": 15.96, "b": 4.694, "c": 6.397, "beta": 109.41}, "sites": [["Sc", "4i", 0.0989, 0, 0.4461], ["Sc", "4i", 0.1654, 0, 0.9586], ["Sc", "4i", 0.3024, 0, 0.7066], ["Sc", "4i", 0.4716, 0, 0.2112], ["Pt", "4i", 0.3181, 0, 0.306], ["Rh", "2a", 0, 0, 0]], "relaxed_in": "r²SCAN", "starting_structure": "a guess, made by putting other elements into a known structure and scaling its cell"}, "ground_state": {"method": "r²SCAN", "program": "dft", "energy_above_hull_meV_per_atom": 3, "magnetic_order": "none"}, "notes_on_the_results": {"notes": ["By Löwdin's projections in the DFT code, Pt's d orbitals hold 8.92 electrons, and dxy + dx²−y² − (dxz + dyz)/2 − dz² is +0.03, with z along the axis of Vzz. These counts move charge from anions to cations, so they compare only between sites with like neighbours, and to about 0.03 electron. A positive imbalance makes Vzz more positive, but uneven p orbitals, which aren't counted, often outweigh it.", "The gradient at Pt is what is left of large parts that cancel.", "At Sc1, Sc2, Sc3, Sc4 and Rh, a coarser mesh of k-points may change the gradient by up to a quarter, or by 0.04 × 10²¹ V/m² where it is small.", "Where the asymmetry is near 1, Vzz's sign and axis say little."]}, "run_times": {"this_property": ["r²SCAN single point with electric field gradients (11 atoms, 960 k-points): 2.0 min on 4 vCPUs (Intel Xeon).", "r²SCAN single point with electric field gradients on a coarser k-mesh as a check (11 atoms, 432 k-points): 44 s on 4 vCPUs (Intel Xeon).", "r²SCAN single point (11 atoms, 432 k-points): 18 s on 16 vCPUs (AMD EPYC).", "Together these used 16 vCPU-minutes."]}}